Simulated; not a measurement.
{"formula": "BaScSb", "space_group": "P4/nmm", "property": "relaxed structure and formation energy", "method": {"name": "r²SCAN+rVV10", "program": "dft"}, "notes": ["A learned potential took the relaxation's first steps, and DFT finished it. No distortion of lower symmetry was looked for, except any that an order of spins or orbitals brings, so the crystal may be unstable against one.", "The values with spin–orbit coupling rest on a further run, with no atom moved and the spins started along c. All the others leave it out.", "The hull is built from a list of measured and predicted phases of these elements, in the same method. Most of those were relaxed by a learned potential and then loosely by DFT, which in a few left the potential's cell as it was.", "In our tests the cohesive energies of 22 transition metals missed by 0.4 eV per atom on average, and a compound carries its elements' errors in proportion.", "The states at the Fermi level are averaged over about 0.1 eV.", "The formation energy is relative to bcc Ba, hcp Sc (ferromagnetic in r²SCAN+rVV10, unlike the real metal; the moments lower that metal by about 40 meV per Sc atom) and rhombohedral Sb.", "Our list of phases has no other structure of this formula, so none was compared.", "r²SCAN+rVV10 can give a metal moments that are too large, or that the real one lacks, and can choose the wrong order."], "structure": {"origin_choice": 2, "cell": {"a": 4.707, "c": 8.842}, "sites": [["Ba", "2c", 0.25, 0.25, 0.3537], ["Sc", "2a", 0.75, 0.25, 0], ["Sb", "2c", 0.25, 0.25, 0.782]], "relaxed_in": "r²SCAN+rVV10", "before_relaxation": {"source": "a calculated one from the Alexandria database", "space_group": "P4/nmm", "origin_choice": 2, "cell": {"a": 4.74, "c": 8.936}, "sites": [["Ba", "2c", 0.25, 0.25, 0.3511], ["Sc", "2a", 0.75, 0.25, 0], ["Sb", "2c", 0.25, 0.25, 0.7873]]}}, "values": {"formation_energy_eV_per_atom": -0.977, "energy_above_hull_meV_per_atom": 62, "cohesive_energy_eV_per_atom": 4.06, "band_gap_eV": 0.0, "states_at_fermi_level_per_eV_per_atom": 0.57, "unenhanced_sommerfeld_coefficient_mJ_per_K2_per_mol_of_atoms": 1.34, "density_g_per_cm3": 5.15, "volume_Å3_per_atom": 32.65, "magnetic_order": "ferromagnetic", "kind_of_order_is_decided_in_this_method": true, "net_moment_μB_per_formula_unit": 1.92, "formation_energy_with_spin_orbit_eV_per_atom": -0.978, "band_gap_with_spin_orbit_eV": 0.0, "states_at_fermi_level_with_spin_orbit_per_eV_per_atom": 0.58, "dimensions_of_bonding": 3, "is_polar": false, "nearest_neighbours_Å": {"Sc–Sb": 3.04, "Ba–Sb": 3.54}, "neighbours": {"Ba": "5 Sb (4 at 3.54 and 1 at 3.79 Å), 4 Sc at 3.91 Å and 4 Ba at 4.22 Å", "Sc": "4 Sb at 3.04 Å, 4 Sc at 3.33 Å and 4 Ba at 3.91 Å", "Sb": "4 Sc at 3.04 Å and 5 Ba (4 at 3.54 and 1 at 3.79 Å)"}, "lowest_mixture_of_other_formulas": [{"formula": "Ba5Sb3", "space_group": "P6_3/mcm", "share_of_atoms": 0.533, "formation_energy_eV_per_atom": -1.262, "structure_is_from": "the Materials Project"}, {"formula": "Sc2Sb", "space_group": "P4/nmm", "share_of_atoms": 0.4, "formation_energy_eV_per_atom": -0.915, "structure_is_from": "the Materials Project"}, {"formula": "Sc", "share_of_atoms": 0.067}], "energy_above_that_mixture_meV_per_atom": 62}, "notes_on_the_results": {"on_the_method": {"known_error": "On compounds with a large volume per atom in our tests, it missed measured formation enthalpies by 0.06 eV per atom and volumes by 1.7% on average. Its competing phases and elements may have used any of our builds. Put on one zero, their energies agreed within 0.13 meV per atom in nine of ten, but about one magnetic run in fifty ended in another state."}}, "run_times": {"relaxation_and_ground_state": ["The learned potential PET-MAD, first guess at the structure, which DFT may not use (6 atoms): 10 s on 4 vCPUs (AMD EPYC).", "r²SCAN+rVV10 single point, 6 runs (6 atoms): from 10 s (216 k-points, light settings) to 38 s (486 k-points, spin-polarised) on 4 vCPUs (Intel Xeon), summing to 1.9 min.", "r²SCAN+rVV10 single point, 10 runs (spin-polarised): from 8 s (12 atoms, 144 k-points, light settings) to 62 s (24 atoms, 128 k-points) on 16 vCPUs, summing to 3.2 min.", "r²SCAN+rVV10 relaxation, 4 runs (spin-polarised): from 14 s (6 atoms, 192 k-points, 4 steps) to 29 s (24 atoms, 64 k-points, 4 steps) on 16 vCPUs, summing to 83 s.", "r²SCAN+rVV10 single point (6 atoms, 216 k-points, spin-polarised, light settings): 87 s on 4 vCPUs (Intel Xeon).", "r²SCAN+rVV10 single point with band energies (6 atoms, 512 k-points, bands at 121 k-points, spin-polarised): 19 s on 16 vCPUs (Intel Xeon).", "r²SCAN+rVV10 single point with density of states (6 atoms, 108 k-points, 864-point k-mesh for the density of states, spin-polarised): 17 s on 16 vCPUs (Intel Xeon).", "r²SCAN+rVV10+SOC single point with density of states (6 atoms, 108 k-points, 864-point k-mesh for the density of states): 22 s on 16 vCPUs (AMD EPYC).", "Together these used 1.7 vCPU-hours."]}}